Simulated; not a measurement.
{"reaction": "Si(nBu)F3 → SiF3 + nBu", "what": "Loss of nBu from butyltrifluorosilane as a radical, in the gas", "ligands": {"nBu": "butyl"}, "about": "Each species is calculated as one uncharged molecule in vacuum, in its lowest form found, whatever its form in a real solid, liquid or vapour. Molecules are chosen to fill series, and some have never been made.", "series": ["Loss of X from SiF3X as a radical, in the gas", "Loss of nBu from Si(nBu)Z3 as a radical, in the gas"], "method": {"program": "The DFT code, in Gaussian basis sets, with all electrons and scalar relativity (X2C).", "structures": "Shapes, conformers and spins were searched with the learned potential OrbMol-v2. The lowest few of each spin were then relaxed in PBE0-D3(BJ), which also gave the harmonic vibrations. That used x2c-TZVPPall on C and H, and the energies' basis on other atoms.", "energies": "Single points on those structures, each with a search for lower electronic states, in x2c-TZVPPall (quadruple zeta from K on) with added diffuse functions, and with no counterpoise correction. Open shells are unrestricted, and so is a singlet where that lowers it. Each species has the spin that is lowest in ωB97M-V, which is the main method. ωB97M(2) is a double hybrid.", "CCSD(T)": "On restricted Hartree–Fock orbitals, in x2c-TZVPPall, plus MP2's change on going to x2c-QZVPPall with added diffuse functions. Hf to Hg instead have cc-pwCVTZ-PP and cc-pwCVQZ-PP, with core potentials. The valence is correlated, with any shells just under it, and the rest is frozen. It isn't extrapolated to a complete basis.", "thermal_terms": "An ideal gas at 1 bar, of rigid rotors with PBE0-D3(BJ)'s unscaled harmonic vibrations. The entropy of modes under about 100 cm⁻¹ is damped by Grimme's formula. Only one conformer counts, so entropies and free energies of floppy molecules are rough. All the methods share these terms, and the spin–orbit shift.", "charges_and_bond_orders": "Intrinsic charges and spin populations come from the DFT code's own form of intrinsic atomic orbitals, and bond orders are Wiberg–Mayer indices in similar orbitals.", "spin_orbit_coupling": "Only degenerate radicals' first-order lowering is counted, from their PBE0 orbitals, or for a free atom from the DFT code's built-in PBE atom."}, "check_against_measurements": "On 36 measured main-group bond enthalpies (nearly all to H, halogens or alkyls, and none of them to Ga or In), ωB97M-V is off by a mean of 10 kJ/mol (3.1%), and passes the marks that were set beforehand. Its changes between like molecules are 18% off, and 40 of the 40 clear ones have the right sign. The other methods' mean errors are PBE0-D3(BJ) 4.7% on 39, r²SCAN-D4 5.4% on 39, ωB97M(2) 3.3%, CCSD(T) 3.3% on 38. Cases that the two ωB97M functionals were probably fitted to don't count for those.", "check_of_the_search": "Of 139 random reactions that were searched again, with 2.5 times the effort and other random starts, 0 of 263 species and 2 of 32 saddles came out over 4 kJ/mol lower. The largest fall in a barrier was 41 kJ/mol (13%). The reaction enthalpies moved by a mean of 0.1 kJ/mol (0.04%). That leaves out 1 whose repeat hadn't ended.", "products_less_reactants": {"enthalpy_at_298_K_kJ_per_mol": {"ωB97M-V": 418.0, "PBE0-D3(BJ)": 395.2, "r²SCAN-D4": 378.5, "ωB97M(2)": 415.3, "CCSD(T)": 412.3}, "agreement": "The 5 values agree on its sign. They span 40 kJ/mol, or 9% of ωB97M-V's.", "its_parts_kJ_per_mol": {"ωB97M-V electronic energy": 433.3, "spin–orbit shift": 0.0, "PBE0-D3(BJ) zero-point energy": -18.5, "heating to 298 K": 3.2}, "PBE0-D3(BJ)_entropy_at_298_K_J_per_mol_K": 193, "ωB97M-V_Gibbs_energy_at_1_bar_kJ_per_mol": {"298 K": 360, "500 K": 320, "700 K": 279}, "D3(BJ)_dispersion's_part_of_PBE0's_value_kJ_per_mol": 9.0}, "the_broken_bond_in_PBE0-D3(BJ)": {"ligand": "nBu", "distances_Å": {"Si–C": 1.832}, "bond_order": 0.85, "relaxed_force_constant_N_per_m": 324, "ligand's_intrinsic_charge_e": -0.28, "ligand's_Bader_charge_e": -0.65, "electronic_energy_to_part_the_unrelaxed_fragments_kJ_per_mol": 445, "their_relaxation_afterwards_kJ_per_mol": {"the rest": -1, "the ligand": -35}}, "ceilings_on_the_rate": {"method": "A rough ceiling, as no path was searched: the equilibrium constant, times the rate at which the two products would rejoin if every collision of hard spheres 5 Å across did so, and at most kT/h. A barrier to rejoining, a change of spin or the need to line up makes the real rate lower, perhaps by powers of ten. It's the forward rate alone, in the high-pressure limit, so a small molecule at a reactor's pressure can be far slower, and a surface far faster. The rates aren't checked against measurements, and an error of 10 kJ/mol changes one 8-fold at 300 °C. The methods share their entropies, whose error can be tenfold too, and isn't in the spread.", "200 °C": {"log10_of_the_rate_per_s": {"ωB97M-V": -26.1, "PBE0-D3(BJ)": -23.5, "r²SCAN-D4": -21.7, "ωB97M(2)": -25.8, "CCSD(T)": -25.4}, "spread_across_methods_in_powers_of_ten": 4.4, "in_ωB97M-V": {"set_by": "the products' parting", "ΔH_kJ_per_mol": 418, "log10_of_the_prefactor_of_exp(−ΔH/RT)_per_s": 20.1}}, "300 °C": {"log10_of_the_rate_per_s": {"ωB97M-V": -18.0, "PBE0-D3(BJ)": -15.9, "r²SCAN-D4": -14.4, "ωB97M(2)": -17.7, "CCSD(T)": -17.5}, "spread_across_methods_in_powers_of_ten": 3.6, "in_ωB97M-V": {"set_by": "the products' parting", "ΔH_kJ_per_mol": 417, "log10_of_the_prefactor_of_exp(−ΔH/RT)_per_s": 20.0}}, "400 °C": {"log10_of_the_rate_per_s": {"ωB97M-V": -12.3, "PBE0-D3(BJ)": -10.5, "r²SCAN-D4": -9.2, "ωB97M(2)": -12.1, "CCSD(T)": -11.9}, "spread_across_methods_in_powers_of_ten": 3.1, "in_ωB97M-V": {"set_by": "the products' parting", "ΔH_kJ_per_mol": 416, "log10_of_the_prefactor_of_exp(−ΔH/RT)_per_s": 20.0}}}, "species": [{"species": "Si(nBu)F3", "name": "butyltrifluorosilane", "formula": "C4H9F3Si", "spin": "singlet", "starts_relaxed": {"by the learned potential": 32, "by DFT, until clearly higher": 3}, "in_PBE0-D3(BJ)": {"bonds_to_the_centre": [{"ligand": "nBu", "count": 1, "distances_Å": {"Si–C": 1.832}, "bond_order": 0.85, "relaxed_force_constant_N_per_m": 324, "ligand's_intrinsic_charge_e": -0.28}, {"ligand": "F", "count": 3, "distances_Å": {"Si–F": 1.581}, "bond_order": 0.68, "relaxed_force_constant_N_per_m": 562, "ligand's_intrinsic_charge_e": -0.55}], "angles_degrees": {"C–Si–F": [112], "F–Si–F": [107]}, "centre's_charge_e": {"intrinsic": 1.94, "Bader": 3.2}, "dipole_moment_D": 2.78, "highest_filled_level_eV": -9.17, "orbital_gap_eV": 8.87, "zero_point_energy_kJ_per_mol": 347.2, "entropy_at_298_K_J_per_mol_K": 409, "strongest_harmonic_infrared_bands_[cm⁻¹,km/mol]": [[425, 77], [893, 189], [963, 350], [3047, 62], [3116, 47]], "atoms_Å": "Si 0.000 0.000 0.000; C -2.127 4.416 2.148; C -1.127 3.884 1.136; C -1.086 2.364 1.096; C -0.078 1.829 0.077; H -2.140 5.507 2.160; H -1.884 4.076 3.157; H -3.139 4.074 1.919; H -1.372 4.261 0.138; H -0.126 4.263 1.367; H -0.841 1.985 2.093; H -2.085 1.983 0.864; H 0.927 2.201 0.303; H -0.318 2.199 -0.926; F 0.410 -0.629 1.391; F 1.052 -0.506 -1.065; F -1.395 -0.632 -0.391"}}, {"species": "SiF3", "name": "silicon trifluoride", "formula": "F3Si", "spin": "doublet", "⟨S²⟩_in_ωB97M-V": 0.751, "starts_relaxed": {"by the learned potential": 16, "by DFT, until clearly higher": 3}, "in_PBE0-D3(BJ)": {"bonds_to_the_centre": [{"ligand": "F", "count": 3, "distances_Å": {"Si–F": 1.581}, "bond_order": 0.73, "relaxed_force_constant_N_per_m": 555, "ligand's_intrinsic_charge_e": -0.54}], "angles_degrees": {"F–Si–F": [108]}, "centre's_charge_e": {"intrinsic": 1.63, "Bader": 2.55}, "centre's_intrinsic_spin_population": 0.83, "dipole_moment_D": 1.11, "highest_filled_level_eV": -7.92, "orbital_gap_eV": 4.48, "zero_point_energy_kJ_per_mol": 22.1, "entropy_at_298_K_J_per_mol_K": 283, "strongest_harmonic_infrared_bands_[cm⁻¹,km/mol]": [[282, 20], [399, 58], [826, 75], [954, 371]], "atoms_Å": "Si 0.000 0.000 0.000; F -1.015 0.765 0.940; F -0.079 0.652 -1.438; F 1.459 0.234 0.562"}}, {"species": "nBu", "name": "butyl radical", "formula": "C4H9", "smiles": "[CH2]CCC", "spin": "doublet", "⟨S²⟩_in_ωB97M-V": 0.753}], "run_times": ["search over shapes, conformers and spins, with the learned potential OrbMol-v2, 3 runs (4 to 17 atoms): 29 to 39 s each on 4 vCPUs (AMD EPYC).", "PBE0-D3(BJ) relaxations and vibrations, in the DFT code (17 atoms): 115 s on 8 vCPUs (AMD EPYC).", "single points in four functionals, with PBE0's charges and bond orders, in the DFT code (17 atoms): 93 s on 8 vCPUs (AMD EPYC).", "PBE0-D3(BJ) relaxations and vibrations, in the DFT code, 2 runs (4 to 13 atoms): 25 to 34 s each on 4 vCPUs (AMD EPYC).", "single points in four functionals, with PBE0's charges and bond orders, in the DFT code, 2 runs (4 to 13 atoms): 13 to 35 s each on 4 vCPUs (AMD EPYC).", "CCSD(T) in a triple-zeta basis, and MP2 in a quadruple-zeta one, in the DFT code (17 atoms): 281 s on 16 vCPUs (Intel Xeon).", "CCSD(T) in a triple-zeta basis, and MP2 in a quadruple-zeta one, in the DFT code (4 atoms): 16 s on 4 vCPUs (AMD EPYC).", "CCSD(T) in a triple-zeta basis, and MP2 in a quadruple-zeta one, in the DFT code (13 atoms): 103 s on 8 vCPUs (AMD EPYC).", "PBE0-D3(BJ) single points of the two unrelaxed fragments, in the DFT code (4 atoms): 6 s on 4 vCPUs (AMD EPYC)."]}